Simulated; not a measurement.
{"formula": "Ba0.714Sr1.286In2O5", "space_group": "Ima2", "property": "random alloy", "of": {"alloy": "(Ba1-xSrx)2In2O5", "x": 0.643}, "method": {"name": "r²SCAN on a special quasirandom cell of 126 atoms, at 0 K and without the entropy of mixing; the gap is HSE06's without spin–orbit coupling, self-consistent on one k-point, plus what a dense mesh adds in the end members, and with degenerate band edges averaged", "program": "The DFT code, and icet 4.0 for the arrangement", "known_error": "In our tests on 31 oxides and halides of Zn, Cd, Ga, In, Ge, Sn or Sb, HSE06's gap was nearly always narrower than the measured one, by 0.55 eV on average; in 15 alloys, mostly of tetrahedral semiconductors, its bowing was 0.2 eV off on average."}, "notes": ["In so small a cell the nearest of the shared sites are filled in an ordered way, and not at random.", "The distances are means over each shared site's 7 nearest atoms.", "Coordinates of k are in the reciprocal axes of the conventional cell."], "caution": "Some of these results are doubtful; see the notes after them.", "structure": {"cell": {"a": 16.189, "b": 6.09, "c": 5.886}, "sites": [[{"Ba": 0.357, "Sr": 0.643}, "8c", 0.1077, 0.0219, 0], ["In", "4a", 0, 0, 0.4901], ["In", "4b", 0.25, 0.5638, 0.0278], ["O", "4b", 0.25, 0.623, 0.3799], ["O", "8c", 0.0124, 0.7448, 0.244], ["O", "8c", 0.138, 0.0684, 0.4559]], "relaxed_in": "r²SCAN", "starting_structure": "one between the relaxed Ba2In2O5 and Sr2In2O5, both begun in the structure of Ba2In2O5, which is a calculated one from the Materials Project"}, "values": {"band_gap_eV": 2.28, "band_gap_with_spin_orbit_eV": 2.28, "gap_type": null, "valence_top_at": "zone-boundary point k = (1, 0, 0)", "conduction_bottom_at": "Γ", "least_direct_gap_eV": 2.28, "bowing_at_this_x_eV": -0.1, "end_members_gaps_in_this_structure_eV": {"Ba2In2O5": 2.19, "Sr2In2O5": 2.3}, "mixing_energy_meV_per_atom": 3.7, "interaction_parameter_eV_per_shared_site": 0.073, "formation_energy_eV_per_atom": -2.34, "density_g_per_cm3": 5.96, "volume_Å3_per_atom": 16.12, "volume_above_vegards_law_percent": 0.1, "mean_nearest_neighbour_distances_Å": {"Ba–O": 2.77, "Sr–O": 2.66}}, "ground_state": {"method": "r²SCAN", "program": "dft", "energy_above_hull_meV_per_atom": 38}, "notes_on_the_results": {"notes": ["The direct and indirect gaps are too close to tell which is the smaller.", "Among measured and predicted phases the hull is of SrIn2O4 (Pnma), Ba2SrIn2O6 (I4/mmm) and SrO (Fm-3m), and lies 34 meV per atom below the end members in this structure, from which the mixing energy is taken.", "The structure is the supercell's average, in Ba2In2O5's symmetry, and the atoms lie up to 0.21 Å from its sites. A learned potential took the relaxation's first steps, and DFT finished it.", "The formation energy is relative to fcc Sr (ferromagnetic in r²SCAN, unlike the real metal; the moments lower that metal by about 8 meV per Sr atom), bcc Ba, tetragonal In and O₂ molecules."]}, "run_times": {"this_property": ["r²SCAN single point, 2 runs (18 atoms): 19 s (144 k-points) and 25 s (32 k-points, spin-polarised) on 4 vCPUs.", "r²SCAN relaxation (18 atoms, 32 k-points, 5 steps): 19 s on 4 vCPUs (AMD EPYC 9R45).", "r²SCAN single point with band energies, 2 runs (18 atoms, 32 k-points): 21 s (bands at 60 k-points) and 24 s (bands at 8 k-points) on 4 vCPUs.", "The learned potential PET-MAD, first guess at the structure, which DFT may not use (18 atoms): 13 s on 4 vCPUs (Intel Xeon).", "r²SCAN single point, 5 runs (18 atoms): from 14 s to 35 s (both of those: 32 k-points, spin-polarised) on 4 vCPUs, summing to 2.1 min.", "r²SCAN relaxation, 2 runs (18 atoms, 5 steps): 19 s (24 k-points) and 21 s (32 k-points) on 4 vCPUs (AMD EPYC).", "r²SCAN relaxation (126 atoms, 2×2×2 k-mesh, 5 steps): 1.7 min on 16 vCPUs (AMD EPYC).", "r²SCAN single point with band energies, 2 runs: 14 s (18 atoms, 32 k-points, bands at 60 k-points) and 26 s (126 atoms, 1 k-point, bands at 2 k-points) on 16 vCPUs (AMD EPYC).", "r²SCAN single point with band energies, 3 runs (18 atoms): from 10 s (7 k-points, bands at 2 k-points) to 13 s (32 k-points, bands at 8 k-points) on 4 vCPUs (AMD EPYC), summing to 33 s.", "The learned potential PET-MAD, relaxations of the shaken end members, with the choice of their supercell (126 atoms): 49 s on 4 vCPUs (Intel Xeon).", "HSE06 single point with band energies, 4 runs (18 atoms, bands at 2 k-points): from 16 s (7 k-points) to 44 s (64 k-points) on 16 vCPUs (AMD EPYC), summing to 1.9 min.", "icet and the learned potential PET-MAD, search for a special quasirandom structure, and its relaxation to start DFT from (126 atoms): 51 s on 4 vCPUs (Intel Xeon).", "r²SCAN+SOC single point with band energies, 2 runs (18 atoms, 7 k-points, bands at 2 k-points): 28 to 33 s each on 4 vCPUs (AMD EPYC).", "HSE06 single point with unfolded bands (126 atoms, 1 k-point, bands at 2 k-points): 19 min on 32 vCPUs (AMD EPYC).", "Together these used 12 vCPU-hours.", "Its runs, timed or not, include those on its pure end members."]}}